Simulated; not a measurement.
{"formula": "SrSi", "space_group": "Cmcm", "property": "Seebeck coefficient against doping and temperature", "of": {"carriers": "electrons"}, "method": {"name": "Boltzmann equation at a constant relaxation time, on r²SCAN's bands with spin–orbit coupling", "program": "The DFT code and BoltzTraP2 26.3.1", "known_error": "In our tests on six undoped semimetals at 300 K, it had the wrong sign in four, and missed the measured coefficients by 9 to 177 μV/K. In later tests with the DFT code on ScAs and WSi₂, whose bands overlap by over 1 eV, it had the right signs, and missed their small coefficients by up to 7 μV/K. Our only test on a doped crystal whose bands overlap by over 0.1 eV in r²SCAN was Cu₃SbSe₄, which is really a semiconductor, and there it missed measured coefficients by up to 340 μV/K."}, "notes": ["BoltzTraP2 interpolated the bands from 843 k-points that symmetry leaves distinct, and misses further points near the edges by about 5 meV.", "Each mass is that of one parabolic band with as many electrons and the same conductivity or Seebeck coefficient. Those are of the electrons alone, and count the undoped crystal's own among them.", "The values without an axis are for grains of all orientations side by side.", "While one sign of carrier conducts, the coefficient depends on how the relaxation time changes with energy, and not on its length. The second set of values has scattering in proportion to the density of states, which in doped crystals missed measurements by more, nearly always falling short, and sometimes had the wrong sign. Among undoped semimetals it had the measured sign in CoSi, NbP, NbAs, TaAs and ScAs, but on r²SCAN's bands not in Fe₂VAl.", "Doping only moves the Fermi level in the static crystal's bands, which is crude at 10²¹ per cm³. Phonon drag and polarons are left out, and whether the crystal can be so doped or so heated isn't calculated."], "caution": "Some of these results are doubtful; see the notes after them.", "values": {"net_doping_per_cm3": [1e+18, 1e+19, 1e+20, 1e+21], "seebeck_coefficient_microvolt_per_K": {"300 K": [1, 1, 1, -1], "600 K": [-2, -2, -2, -10], "900 K": [-9, -9, -10, -21]}, "seebeck_coefficient_with_scattering_by_density_of_states_microvolt_per_K": {"300 K": [12, 12, 12, 13], "600 K": [22, 22, 22, 24], "900 K": [27, 27, 28, 29]}, "seebeck_coefficient_by_axis_microvolt_per_K": {"a": {"300 K": [13, 13, 14, 21], "600 K": [27, 27, 27, 32], "900 K": [36, 36, 36, 37]}, "b": {"300 K": [-24, -24, -23, -21], "600 K": [-48, -48, -48, -50], "900 K": [-72, -72, -72, -73]}, "c": {"300 K": [0, 0, 0, -3], "600 K": [-5, -5, -6, -14], "900 K": [-16, -16, -17, -28]}}, "conductivity_over_relaxation_time_1e18_per_ohm_m_s": {"300 K": [110, 110, 110, 100], "600 K": [110, 110, 110, 110], "900 K": [110, 110, 110, 110]}, "conductivity_over_relaxation_time_by_axis_1e18_per_ohm_m_s": {"a": {"300 K": [91, 90, 89, 73], "600 K": [91, 91, 89, 75], "900 K": [93, 92, 91, 79]}, "b": {"300 K": [42, 43, 44, 56], "600 K": [43, 43, 44, 57], "900 K": [44, 45, 46, 59]}, "c": {"300 K": [180, 180, 180, 190], "600 K": [180, 180, 180, 190], "900 K": [190, 190, 190, 200]}}, "undoped_seebeck_coefficient_microvolt_per_K": {"300 K": 1, "600 K": -2, "900 K": -9}, "undoped_seebeck_coefficient_with_scattering_by_density_of_states_microvolt_per_K": {"300 K": 12, "600 K": 22, "900 K": 27}, "undoped_seebeck_coefficient_by_axis_microvolt_per_K": {"a": {"300 K": 13, "600 K": 27, "900 K": 36}, "b": {"300 K": -24, "600 K": -48, "900 K": -72}, "c": {"300 K": 0, "600 K": -5, "900 K": -16}}, "undoped_conductivity_over_relaxation_time_1e18_per_ohm_m_s": {"300 K": 110, "600 K": 110, "900 K": 110}, "undoped_conductivity_over_relaxation_time_by_axis_1e18_per_ohm_m_s": {"a": {"300 K": 91, "600 K": 91, "900 K": 93}, "b": {"300 K": 42, "600 K": 43, "900 K": 44}, "c": {"300 K": 180, "600 K": 180, "900 K": 190}}, "undoped_carriers_of_each_sign_per_cm3": {"300 K": 8.4e+20, "600 K": 8.9e+20, "900 K": 9.9e+20}, "fermi_level_above_the_conduction_band_bottom_eV": {"300 K": [0.3, 0.3, 0.31, 0.39], "600 K": [0.29, 0.29, 0.3, 0.38], "900 K": [0.28, 0.28, 0.29, 0.37]}, "conductivity_mass_in_electron_masses": {"300 K": [0.62, 0.62, 0.63, 0.69], "600 K": [0.65, 0.65, 0.65, 0.71], "900 K": [0.68, 0.68, 0.69, 0.74]}, "seebeck_mass_in_electron_masses": {"300 K": [1.1, 1.1, 1.2, 1.4], "600 K": [1.3, 1.3, 1.3, 1.6], "900 K": [1.5, 1.5, 1.5, 1.7]}, "highest_power_factor_over_relaxation_time_1e10_W_per_m_K2_s": {"300 K": 0.0096, "600 K": 1.1, "900 K": 4.7}, "doping_at_that_power_factor_per_cm3": {"300 K": 1e+21, "600 K": 1e+21, "900 K": 1e+21}, "seebeck_coefficient_at_that_power_factor_microvolt_per_K": {"300 K": -1, "600 K": -10, "900 K": -21}, "overlap_of_these_bands_eV": 0.69}, "structure": {"cell": {"a": 4.825, "b": 11.321, "c": 4.054}, "sites": [["Sr", "4c", 0, 0.1385, 0.25], ["Si", "4c", 0, 0.4363, 0.25]], "relaxed_in": "r²SCAN", "starting_structure": "a measured one from the Crystallography Open Database"}, "ground_state": {"method": "r²SCAN", "program": "dft", "energy_above_hull_meV_per_atom": 0, "magnetic_order": "none"}, "notes_on_the_results": {"notes": ["The undoped crystal's own electrons and holes change the coefficient by 10 μV/K or more up to 10²¹ per cm³ at 300 K, up to 10²¹ at 600 K and up to 10²¹ at 900 K, and the second set's often at heavier doping and lower temperature too. Those values, of which some even have their sign reversed, hang on the overlap, and on giving electrons and holes the same relaxation time. r²SCAN can close a real gap.", "The bands have an overlap of 0.69 eV, against an overlap of 0.70 eV without spin–orbit coupling. A narrow gap or an overlap can change much with the method, and these results with it.", "Within 0.3 eV of their bottom, the conduction bands have minima at a point near k = (0, 0, 0.4) (2 valleys) and at the zone-boundary point k = (0, 1, 0) (one valley, 0.17 eV higher). Here k is in the reciprocal axes of the conventional cell. Valleys with a barrier of under 15 meV between them count as one.", "If the real crystal has a gap, even HSE06 may leave it too narrow or closed, since the structure was relaxed without one, which can move the bonds that set it.", "The undoped values hang on the overlap, and the coefficient above all on the assumption that electrons and holes have the same relaxation time. At 600 and 900 K the two sets disagree even in its sign, so the bands alone don't settle it.", "The highest power factor is sought among the dopings of 10¹⁷ to 10²¹ per cm³ that give the coefficient the carriers' own sign, and leave the Fermi level within 0.5 eV of the overlap. At 300, 600 and 900 K it is still rising at one of those limits. At 300, 600 and 900 K its coefficient is under 100 μV/K in size, so the carriers' own conduction of heat would leave a poor thermoelectric."]}, "run_times": {"this_property": ["r²SCAN+SOC single point with band energies, 4 runs (4 atoms, 480 k-points): from 8 s (bands at 68 k-points) to 18 s (bands at 289 k-points) on 16 vCPUs (AMD EPYC), summing to 53 s.", "BoltzTraP2, band interpolation and Boltzmann transport (4 atoms, 5 bands, 843 irreducible k-points): 41 s on 4 vCPUs (AMD EPYC).", "BoltzTraP2, band interpolation and search for valleys (4 atoms, 5 bands, 843 irreducible k-points): 37 s on 4 vCPUs (AMD EPYC).", "Together these used 19 vCPU-minutes."]}}